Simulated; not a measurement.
{"property": "energy of a planar fault", "host": "C", "host_structure": "diamond-cubic", "fault": "coherent twin boundary on (1 1 1)", "condition": "2×10²⁰ free electrons per cm³", "series": ["The coherent twin boundary on (1 1 1) in diamond-cubic C, by free carriers"], "definition": "The energy is the excess over the perfect crystal, for each unit of the fault's area. The carriers have a uniform background of opposite charge in place of dopants, in the neutral crystal's lattice. The smearing weakens their binding, and a deep level can draw only on the carriers of this short cell.", "method": "r²SCAN, with plane waves and PAW, in a periodic cell of 68 atoms with no vacuum, and two boundaries in its 70 Å. The stacking defines the structure, so none was searched for. The atoms and the cell relaxed along the normal, keeping the threefold symmetry. The plane waves faded out smoothly about a cutoff of 390 eV, with Gaussian smearing of 0.1 eV, and energies are taken to zero width. It was relaxed on 20×20×1 k-points, and its energy is on 40×40×2. The DFT code's search for lower electronic states ran on each final structure, and included magnetic ones. HSE06, PBEsol and LDA repeated it as single points on r²SCAN's structures, at 390, 390 and 390 eV. The structures were scaled by 0.998 for PBEsol and 0.992 for LDA, which brings the pure host to that functional's own volume. HSE06 took the coarser mesh, and its energies add r²SCAN's change from that to the finer one. There is no spin–orbit coupling, and no vibration or temperature. Neighbours are listed out to 1.88 Å, or to 1.22 times the nearest one's distance if that is more.", "known_errors": "Against measured intrinsic, I2 and single Shockley faults in 20 semiconductors, the median error was 10% (6 mJ/m²) in r²SCAN, 11% in HSE06, 18% in PBEsol and 29% in LDA. r²SCAN missed by a factor of 1.7 to 4.6 in ZnO, where it was low, and in GaN, InN, BeO, ZnS and ZnSe, where it was high. Other stackings' energies weren't checked. Cells half as long again moved 14 faults' energies by 1.2 mJ/m² (0.5%) on average, and at most by 9 (2.5%). The effect of strain or of carriers hasn't been checked against measurements.", "fault_energy_mJ_per_m2": {"r2SCAN": 129, "HSE06": 140, "PBEsol": 104, "LDA": 114}, "agreement": "The methods agree on the sign. They span 36, or 30% of their mean size.", "at_the_fault_r2SCAN": {"energy_for_each_cell_of_the_plane_meV": 44.1, "area_of_that_cell_ang2": 5.49, "on_the_coarser_mesh_mJ_per_m2": 128, "expansion_along_the_normal_ang": 0.028, "layers_by_cubic_or_hexagonal_stacking": "cccccccchcccccccccccccccchcccccccc", "nearest_inequivalent_atoms": [{"element": "C", "height_ang": -5.41, "stacking": "cubic", "neighbours_ang": "4 C at 1.541", "bader_charge_e": 0.0}, {"element": "C", "height_ang": -4.9, "stacking": "cubic", "neighbours_ang": "4 C at 1.541", "bader_charge_e": 0.0}, {"element": "C", "height_ang": -3.35, "stacking": "cubic", "neighbours_ang": "4 C at 1.542", "bader_charge_e": 0.0}, {"element": "C", "height_ang": -2.84, "stacking": "cubic", "neighbours_ang": "4 C at 1.541", "bader_charge_e": 0.0}, {"element": "C", "height_ang": -1.3, "stacking": "cubic", "neighbours_ang": "4 C at 1.542", "bader_charge_e": 0.01}, {"element": "C", "height_ang": -0.78, "stacking": "hexagonal", "neighbours_ang": "3 C at 1.543, 1 C at 1.565", "bader_charge_e": -0.01}]}, "perfect_crystal_r2SCAN": {"space_group": "Fd-3m (227)", "unstrained_cell_to_which_the_indices_refer": {"a_ang": 3.56, "b_ang": 3.56, "c_ang": 3.56, "alpha": 90.0, "beta": 90.0, "gamma": 90.0}, "bulk_modulus_at_fixed_shape_and_sites_GPa": 452, "unstrained_gap_eV": 4.36, "atoms": [{"element": "C", "neighbours_ang": "4 C at 1.541", "bader_charge_e": 0.0}]}, "structure_r2SCAN": {"space_group": "P6_3/mmc (194)", "cell_ang": [[2.517, 0.0, 0.0], [1.259, 2.18, 0.0], [0.0, 0.0, 69.934]], "atoms_ang": ["C 0.000 0.000 -0.028", "C 0.000 0.000 1.514", "C 2.517 1.453 2.027", "C 2.517 1.453 3.569", "C 1.259 0.727 4.083", "C 1.259 0.727 5.624", "C 0.000 0.000 6.138", "C 0.000 0.000 7.679", "C 2.517 1.453 8.193", "C 2.517 1.453 9.735", "C 1.259 0.727 10.248", "C 1.259 0.727 11.790", "C 0.000 0.000 12.304", "C 0.000 0.000 13.845", "C 2.517 1.453 14.359", "C 2.517 1.453 15.899", "C 1.259 0.727 16.416", "C 1.259 0.727 17.981", "C 2.517 1.453 18.499", "C 2.517 1.453 20.039", "C 0.000 0.000 20.553", "C 0.000 0.000 22.094", "C 1.259 0.727 22.608", "C 1.259 0.727 24.149", "C 2.517 1.453 24.663", "C 2.517 1.453 26.205", "C 0.000 0.000 26.718", "C 0.000 0.000 28.260", "C 1.259 0.727 28.774", "C 1.259 0.727 30.315", "C 2.517 1.453 30.829", "C 2.517 1.453 32.370", "C 0.000 0.000 32.884", "C 0.000 0.000 34.426", "C 1.259 0.727 34.939", "C 1.259 0.727 36.481", "C 2.517 1.453 36.995", "C 2.517 1.453 38.536", "C 0.000 0.000 39.050", "C 0.000 0.000 40.591", "C 1.259 0.727 41.105", "C 1.259 0.727 42.647", "C 2.517 1.453 43.160", "C 2.517 1.453 44.702", "C 0.000 0.000 45.216", "C 0.000 0.000 46.757", "C 1.259 0.727 47.271", "C 1.259 0.727 48.812", "C 2.517 1.453 49.326", "C 2.517 1.453 50.866", "C 0.000 0.000 51.383", "C 0.000 0.000 52.949", "C 2.517 1.453 53.466", "C 2.517 1.453 55.006", "C 1.259 0.727 55.520", "C 1.259 0.727 57.061", "C 0.000 0.000 57.575", "C 0.000 0.000 59.116", "C 2.517 1.453 59.630", "C 2.517 1.453 61.172", "C 1.259 0.727 61.685", "C 1.259 0.727 63.227", "C 0.000 0.000 63.741", "C 0.000 0.000 65.282", "C 2.517 1.453 65.796", "C 2.517 1.453 67.337", "C 1.259 0.727 67.851", "C 1.259 0.727 69.393"]}, "notes_on_the_results": {"doubts": ["In HSE06 the DFT code warned of excitonic_instability. That is a numerical caution on a cell with little or no gap, and not a finding."]}, "run_times": ["r²SCAN relaxation of the perfect crystal, in the DFT code (2 atoms): 6 s on 8 vCPUs (AMD EPYC).", "r²SCAN relaxation of a fault, with single points of it and of the perfect crystal, in the DFT code (68 atoms): 674 s on 16 vCPUs (Intel Xeon 6975P-C).", "HSE06 single points on r²SCAN's structures, in the DFT code (68 atoms): 1,049 s on 32 vCPUs (AMD EPYC 9755).", "PBEsol search for the perfect crystal's volume, in the DFT code (2 atoms): 3 s on 8 vCPUs (AMD EPYC).", "PBEsol single points on r²SCAN's structures, in the DFT code (68 atoms): 426 s on 16 vCPUs (Intel Xeon 6975P-C).", "LDA search for the perfect crystal's volume, in the DFT code (2 atoms): 3 s on 8 vCPUs (AMD EPYC).", "LDA single points on r²SCAN's structures, in the DFT code (68 atoms): 523 s on 16 vCPUs (Intel Xeon Platinum 8488C)."]}